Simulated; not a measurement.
{"formula": "Ca2La2Co", "space_group": "P4/mmm", "property": "optical response and colour of a metal", "method": {"name": "r²SCAN", "program": "dft", "known_error": "In our tests on 21 metals, its reflectance near 633 nm missed the measured one by 4 percentage points in the median, but by 19 to 28 in copper, TiN and AuAl₂, and in an earlier test by 38 in VN."}, "notes": ["The spectrum is that of independent particles, without local fields or spin–orbit coupling. The free electrons' damping isn't calculated, but taken as 0.1 eV. The transitions between bands are smeared by 0.1 eV, and their lifetimes, which would smooth peaks and dips, are left out.", "A reflectance is a flat surface's at normal incidence, and the colour is that of its mirror reflection in daylight. They and ε are means over polarisations. The film is free-standing and has that mean ε, and the sunlight is AM1.5G. The sphere is far smaller than the wavelength, and a value for a range is a mean over photon energy. The dip is the lowest clear local minimum from 390 to 750 nm, and its place is only rough.", "r²SCAN misplaces the f levels of La, so the transitions from or to them are unreliable.", "The lowest plasmon is taken as the first energy at which ε₁ rises through zero with an ε₂ under 2, or under 5 if that zero is sharp. The strongest peak of energy loss can lie far higher. Over 8 eV ε₁ often grazes zero, so the plasmon can be many eV wide, and another zero could have counted. Its energy hasn't been tested against measurement.", "The remaining notes are on the crystal's structure and ground state.", "r²SCAN puts the magnetic metals Cr, Fe and Co too low in energy beside many of their compounds, so one that has been made can seem unstable, most of all where that element is among its competing phases."], "values": {"unscreened_plasma_energy_of_free_electrons_eV": 2.85, "polarisation_of_plasmon_and_onset": "none, as they are those of the mean ε", "lowest_plasmon_eV": 9.91, "interband_onset_eV": null, "reflectance_percent": {"450 nm": 53, "550 nm": 56, "633 nm": 56, "650 nm": 57}, "permittivity_at_633_nm": {"ε1": -2.1, "ε2": 17}, "dip_in_reflectance": {"wavelength_nm": 390, "reflectance_percent": 51}, "interband_ε2": {"0.5 eV": 61, "0.75 eV": 36, "1 eV": 36, "1.25 eV": 27, "1.5 eV": 18, "2 eV": 17, "3 eV": 7.9, "5 eV": 2.5}, "plasmonic_quality_−ε1/ε2_at_633_nm": 0.12, "colour_CIELAB": {"L*": 79, "a*": 1, "b*": 2, "C*": 2}, "sunlight_absorbed_by_an_opaque_piece_percent": 40, "daylight_through_a_10_nm_film_percent": 30, "width_of_hyperbolic_range_eV": 0.0, "absorption_of_a_small_sphere_in_water_um2_per_um3": {"400 to 700 nm": 25, "700 to 1350 nm": 6.5}, "mean_interband_ε2_from_800_to_2500_nm": 34}, "structure": {"cell": {"a": 5.367, "c": 5.952}, "sites": [["Ca", "1a", 0, 0, 0], ["Ca", "1c", 0.5, 0.5, 0], ["La", "2e", 0, 0.5, 0.5], ["Co", "1b", 0, 0, 0.5]], "relaxed_in": "r²SCAN", "starting_structure": "a calculated one from the Alexandria database"}, "ground_state": {"method": "r²SCAN", "program": "dft", "energy_above_hull_meV_per_atom": 68, "magnetic_order": "none"}, "notes_on_the_results": {"notes": ["The free electrons' plasma energy is 2.85 eV (2.9 across c and 2.8 along c). With the transitions between bands, the lowest plasmon lies at 9.91 eV, where the mean ε₁ rises through zero and ε₂, with the free electrons' part, is 0.46. By axis, the lowest plasmons are: none under 8 eV (a zero at 0.84 eV is too damped) across c and 4.96 eV along c.", "Up to 8 eV, the mean ε₂ of the transitions between bands has a local peak of 3.4 at 6.6 eV. It is already over 1 at 0.3 eV, the lowest energy that is looked at, so no onset is given. A clear window, in which it stays under 1 just above the plasmon, is looked for only where the plasmon lies under 5 eV.", "At 633 nm, depending on the polarisation, it reflects 56% across c and 58% along c, a contrast of 2 points.", "The absorption of a small sphere of it in water has no strong, clear peak between 0.5 and 5 eV, but rises to 134 μm² per μm³ by 5 eV. The sphere's plasmon needs ε₁ near −3.5 and a small ε₂.", "From 4.97 eV to 6.62 eV, ε₁ is negative for one polarisation and positive for another, and that is the widest of several such stretches. But to count as hyperbolic it has to be larger in size than ε₂ in both, and no such range is 0.05 eV wide. Within that stretch it comes nearest at 5.68 eV, where ε is −1.4 + 2.3i across c and 1.3 + 2.2i along c."]}, "run_times": {"this_property": ["r²SCAN single point with independent-particle optics (5 atoms, 320 k-points, 80-point k-mesh for the optics, 116 bands, k·p interpolation between the k-points): 49 s on 4 vCPUs (AMD EPYC)."]}}